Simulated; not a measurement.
{"formula": "PdP2", "space_group": "C2/c", "property": "point defect", "of": {"defect": "S on P's site"}, "method": {"name": "r²SCAN supercell at one k-point, searched from several starting structures in PBEsol, corrected for its size, and set against HSE06's band edges", "program": "VASP 6.6.1, with our DFT code for the band edges and the permittivity, and pydefect 0.10.1 for the correction", "known_error": "Twenty donors' levels were 0.15 eV from measured ones on average, but the seven deeper than 0.1 eV were 0.4 off and the worst 1.4; formation energies were 0.5 eV off for Schottky and Frenkel pairs, nearly all in halides, and a like calculation of neutral oxygen vacancies was 0.8 eV off."}, "notes": ["Charges from +1 to −1 were calculated, in a supercell of 54 atoms whose images lie 10.0 Å apart. There, at one mean-value k-point, away from Γ, VASP relaxed eleven defect structures with PBEsol, and then, with r²SCAN, the best at each charge that the defect held. A relaxation stops, often at its first step in the second functional, once it is predicted to gain under 4 meV more in the first or 8 meV in the second, and that gain is counted. One that runs out of steps may have up to 50 meV left. The size correction (after Kumagai and Oba) uses a static permittivity of 18 to 21 by axis.", "Only the nearest neighbours are listed, so longer bonds may be left out."], "caution": "Some of these results are doubtful; see the notes after them.", "values": {"host_band_gap_eV": 1.0, "stable_charges": [1, 0], "further_charges_may_be_stable": true, "transition_levels": [{"charges": "+1/0", "above_valence_band_eV": 0.99, "below_conduction_band_eV": 0.01, "kind": "shallow donor"}], "formation_energy_with_fermi_level_at_valence_band_top_eV": {"+1": -0.01, "0": 0.98, "-1": 2.27}, "formation_energy_with_fermi_level_in_mid_gap_eV": 0.49, "growth_for_these_energies": {"favours_the_defect": "most", "chemical_potentials_from_elements_at_0_K_eV": {"S": -0.25, "P": -0.2}, "in_equilibrium_with": ["solid PdPS from the Materials Project"]}}, "structure": {"cell": {"a": 6.894, "b": 5.864, "c": 5.887, "beta": 121.67}, "sites": [["Pd", "4c", 0.25, 0.25, 0], ["P", "8f", 0.1862, 0.1241, 0.334]], "relaxed_in": "r²SCAN", "starting_structure": "a calculated one from the Materials Project"}, "ground_state": {"method": "r²SCAN", "program": "our DFT code", "energy_above_hull_meV_per_atom": 0, "magnetic_order": "none"}, "notes_on_the_results": {"notes": ["Aligned by the mean electrostatic potential, HSE06's valence-band top lies 0.43 eV below r²SCAN's, and its conduction-band bottom 0.01 eV above r²SCAN's, whose gap is 0.56 eV with the supercell's settings. Unless it is said below, a deep level stays put while those edges move, so its depth changes by that edge's shift.", "The level (+1/0) is shallow: no deeper state of its electron was found by a search that began in PBEsol, and a hydrogen-like model with a calculated band mass of 0.2 free-electron masses binds it by under 0.01 eV. No negative state was found to be stable in the gap (though the crossing (+1/−1) lies only 0.14 eV inside the conduction band).", "At a charge of +1, it has 2 P at 2.23 Å and 2 Pd at 2.38 Å, where P had 2 P at 2.22 Å and 2 Pd at 2.35 Å.", "At a charge of −1 it or the atoms near it can rearrange, but the best such structure that was found misses being stable by 0.28 eV where it comes nearest: it has 1 P at 2.13 Å and 2 Pd at 2.35 to 2.38 Å, where P had 2 P at 2.22 Å and 2 Pd at 2.35 Å (of which 1 P is now 3.13 Å away), and one P atom has moved 0.8 Å away from the defect's site.", "This method can miss carriers that trap themselves on low-spin Co in its oxides, so it may miss one on Pd here, and a shallow level may in truth be deep. At a charge of −1 the extra electrons spread widely from each of the search's usual starting structures that settled in PBEsol, whose conduction band lies too low. So four distorted starting structures were relaxed again at a k-point where that band lies 0.32 eV higher. None gave a settled structure with those electrons localised in the gap. A DX centre isn't ruled out.", "With the Fermi level less than 0.01 eV above the valence-band top its energy is below zero, so it would form until it had pushed the Fermi level back.", "The remaining notes are on the crystal's structure and ground state.", "At its size, the gap in r²SCAN is typically 20 to 40% too narrow, by our tests, and can be under half the real one."]}, "run_times": {"this_property": ["Our DFT code, r²SCAN single point (6 atoms, 100 k-points): 6 s on 4 vCPUs (AMD EPYC).", "Our DFT code, HSE06 single point with band energies (6 atoms, 150 k-points, bands at 10 k-points): 81 s on 16 vCPUs (AMD EPYC).", "Our DFT code, r²SCAN single point with band energies (6 atoms, 175 k-points, bands at 4 k-points): 6 s on 4 vCPUs (AMD EPYC).", "Our DFT code, r²SCAN DFPT Γ-point phonons, permittivity and Born charges with their ground state (6 atoms, 216 k-points, 405-point k-mesh for the density and further k-points of its own for the field's response): 43 s on 16 vCPUs (AMD EPYC).", "pydefect, finite-size charge corrections, 10 runs: 2 to 3 s each on 4 vCPUs, summing to 25 s.", "Its runs, timed or not, include those on the perfect crystal, and any on an element, but not those behind its hull of competing phases."]}}